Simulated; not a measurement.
{"formula": "C6H6CuIN2O", "space_group": "P2_1/c", "property": "refractive index and optical absorption", "method": {"name": "r²SCAN+rVV10 by independent particles, moved to HSE06's gap, without excitons, local fields, phonons or spin–orbit coupling", "program": "dft", "known_error": "In our tests on 54 crystals with direct gaps over 1.2 eV, it missed the refractive index measured below the gap by 3% on average, while Abbe numbers were about a quarter too high, and absorption near the edge was often only half the measured."}, "notes": ["Local fields would lower the index and the absorption most for light polarised perpendicular to its chains. If p, d or f levels of I form a band edge, spin–orbit coupling mixes them, which can brighten a weak or forbidden transition, though not one that parity forbids, and can shrink the spread between polarisations.", "The onsets share the error of HSE06's gap. In our tests on 80 compounds of Cu or Ag, HSE06 missed the measured gap by 0.35 eV on average, and was usually too narrow.", "Coordinates of k are in the reciprocal axes of the conventional cell.", "The remaining notes are on the crystal's structure and ground state.", "r²SCAN+rVV10 puts Cu's and Ag's filled d levels too high, so such a compound's gap is typically 0.6 to 1.1 eV too narrow, and can close."], "caution": "Some of these results are doubtful; see the notes after them.", "values": {"refractive_index_at_long_wavelengths": 2.0, "electronic_permittivity": 3.99, "refractive_index_at_589_nm": 2.14, "refractive_index_at_589_nm_by_polarisation": {"along b": 1.93, "at 27° from a": 2.17, "at 44° from c": 2.32}, "birefringence_at_long_wavelengths": 0.297, "birefringence_at_589_nm": 0.387, "abbe_number": null, "onset_of_direct_absorption_at_1_per_μm_eV": 2.23, "onset_above_band_gap_eV": 0.57, "onset_of_direct_absorption_at_10_per_μm_eV": 3.08, "direct_absorption_at_589_nm_per_μm": 0.36, "efficiency_of_an_ideal_solar_cell_0.5_μm_thick_by_direct_absorption_percent": 14.4}, "structure": {"cell": {"a": 13.459, "b": 3.984, "c": 14.987, "beta": 106.87}, "sites": [["Cu", "4e", 0.0394, 0.1622, 0.3066], ["C", "4e", 0.2058, 0.0234, 0.4795], ["C", "4e", 0.2634, 0.1929, 0.8704], ["C", "4e", 0.3049, 0.0167, 0.5429], ["C", "4e", 0.3183, 0.6561, 0.1309], ["C", "4e", 0.3646, 0.1897, 0.9288], ["C", "4e", 0.3861, 0.1641, 0.5159], ["O", "4e", 0.4043, 0.6143, 0.7657], ["N", "4e", 0.1851, 0.164, 0.3949], ["N", "4e", 0.4087, 0.7143, 0.1865], ["H", "4e", 0.1407, 0.5931, -0.0033], ["H", "4e", 0.2439, 0.0814, 0.8015], ["H", "4e", 0.2495, 0.7498, 0.1473], ["H", "4e", 0.4247, 0.0751, 0.9041], ["H", "4e", 0.4644, 0.1615, 0.5628], ["H", "4e", 0.474, 0.5067, 0.7892], ["I", "4e", 0.0594, 0.1624, 0.1396]], "relaxed_in": "r²SCAN+rVV10", "starting_structure": "a measured one from the Crystallography Open Database"}, "ground_state": {"method": "r²SCAN+rVV10", "program": "dft", "energy_above_hull_meV_per_atom": 316, "magnetic_order": "none"}, "notes_on_the_results": {"notes": ["Every transition is moved up by 0.92 eV, which makes the least direct gap 1.88 eV, as in HSE06. The band gap in HSE06 is 1.65 eV, and without phonons nothing is absorbed between the two.", "The transition across r²SCAN+rVV10's least direct gap, at the zone-boundary point k = (0.5, 0, 0), is forbidden or nearly so: its Kane energy 2|p|²/m is under 0.01 eV. The first transition at that point whose mean Kane energy is 1 eV or more lies 2.72 eV higher.", "Direct absorption that is under 1 per μm, but can still matter in a thick piece, begins at the least direct gap of 1.88 eV.", "Some polarisation reaches 1 per μm at 2.03 eV, and at 2.31 eV all of them do, a spread of 0.28 eV. The first polarisation lies at 20° from a and the last at 33° from c, 86° apart. In between, the strongest absorption falls back to 0.57 per μm, at 2.16 eV.", "Up to 9 eV, the mean ε₂, smoothed by 0.1 eV, has 7 peaks, of which the lowest in energy and the most prominent are 0.68 at 2.7 eV, 3.9 at 4.6 eV, 4.3 at 6.5 eV and 3.7 at 8.4 eV.", "Light of 589 nm lies above the direct gap, so the index there is the real part of a complex one, which we haven't tested and which can change fast with the wavelength. The mean index rises by 0.0693 from 656 to 486 nm, for an Abbe number of 16.5, which doesn't count, since the crystal absorbs at or near those wavelengths.", "Sunlight (AM1.5G) offers 23.9 mA/cm² above the band gap of 1.65 eV, of which a film 500 nm thick on a mirror, with no reflection at its front, absorbs 11.7 by direct transitions. With only the radiative loss of a perfect absorber with that gap, a film's efficiency would be 14.4%.", "Spin–orbit coupling, which is left out, narrows the least direct gap by 0.08 eV, and may move the onsets by as much."]}, "run_times": {"this_property": ["HSE06 single point with band energies (68 atoms, 18 k-points, bands at 6 k-points): 46 s on 32 vCPUs (AMD EPYC).", "r²SCAN+rVV10 single point with independent-particle optics (68 atoms, 56 k-points, 28-point k-mesh for the optics, 341 bands, k·p interpolation between the k-points): 1.9 min on 16 vCPUs (Intel Xeon).", "r²SCAN+rVV10 single point with independent-particle optics (68 atoms, 56 k-points, 1 k-point for the optics, 83 empty bands): 73 s on 16 vCPUs (Intel Xeon).", "Together these used 74 vCPU-minutes."]}}